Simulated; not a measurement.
{"formula": "KTlSO4", "space_group": "P2_1/m", "property": "Bader charges", "method": {"name": "r²SCAN, with Bader's analysis of the density", "program": "our DFT code", "known_error": "In our tests on over 100 crystals, our DFT code's and VASP's mean charges of an element differed by 0.01 e in the median, and by about 0.3 e at most, in perchlorates, where our DFT code's match a calculation with all the electrons."}, "notes": ["A Bader charge is not an oxidation state: in a salt it's usually smaller, and in an alloy it also counts how the atoms share the space.", "Our own script averages the atoms' charges, and gives any maximum of the density on a bond between two like atoms of a non-metal or metalloid to those atoms.", "The values leave out spin–orbit coupling.", "The remaining notes are on the crystal's structure and ground state.", "The gap in r²SCAN is typically 20 to 30% too narrow, by our tests.", "With spin–orbit coupling a gap in r²SCAN is usually too narrow, so it needn't be nearer the real one than the gap without."], "structure": {"cell": {"a": 5.721, "b": 5.734, "c": 8.055, "beta": 107.88}, "sites": [["K", "2e", 0.2061, 0.25, 0.0112], ["Tl", "2e", 0.319, 0.25, 0.5633], ["S", "2e", 0.8035, 0.25, 0.2214], ["O", "2e", 0.5995, 0.25, 0.2984], ["O", "2e", 0.7056, 0.25, 0.0278], ["O", "4f", 0.0404, 0.5389, 0.7208]], "relaxed_in": "r²SCAN", "starting_structure": "a calculated one from the Alexandria database"}, "values": {"mean_charges_e": {"K": 0.88, "Tl": 0.84, "S": 4.02, "O": -1.44}, "mean_basin_volumes_Å3": {"K": 19.5, "Tl": 31.4, "S": 3.6, "O": 17.4}}, "ground_state": {"method": "r²SCAN", "program": "our DFT code", "energy_above_hull_meV_per_atom": 21, "magnetic_order": "none"}, "run_times": {"this_property": ["Our DFT code, r²SCAN single point with Bader charges (14 atoms, 160 k-points): 42 s on 4 vCPUs (Intel Xeon)."]}}